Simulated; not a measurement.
{"formula": "SnTeI6", "space_group": "C2/m", "property": "orbital make-up of the electronic states", "method": {"name": "r²SCAN+rVV10, with Löwdin's projections of the states", "program": "our DFT code", "known_error": "In our tests on 61 crystals, our DFT code and VASP agreed within 0.05 eV on a centre and 1 point on a share nine times in ten, but another choice of orbitals often changes a share by 10 to 60% of itself, and typically moves a centre by 0.1 eV, or by 0.3 for an early metal's d and 0.7 for a metal's p."}, "notes": ["Our DFT code projects the states on free atoms' orbitals, made orthogonal by Löwdin's method, and our own script averages over energy, so counts and shares are approximate.", "A shell's centre is the mean energy of the middle 80% of its filled states, over all its element's atoms, and its marks are the means around their 10% and 90% points. Its count includes its share of the bonds, so a formally empty shell has one too.", "Energies are from the Fermi level, and states are counted down to −17 eV. A shell may have gaps between its marks, so its centre is a mean and needn't be a level. Weight in a distant band can pull a mark far out, and the centre too.", "Densities of states are of both spins, and are converged to about 5%, except beside narrow peaks and in dips. Those at the Fermi level are averaged over about 0.1 eV, so beside a steep edge they take in its tail.", "The rest of the states lies in shells that aren't named, such as most elements' outer s, or in no orbital, as between the atoms.", "These states are calculated without spin–orbit coupling, which would split I 5p, Sn 5p and Te 5p."], "caution": "The crystal's structure or ground state is in some doubt; see the notes after the results.", "values": {"filled_shells": {"Sn 5s": {"electrons_per_atom": 1.6, "centre_eV": -6.9, "lower_mark_eV": -11.2, "upper_mark_eV": -1.3}, "Sn 5p": {"electrons_per_atom": 2.0, "centre_eV": null, "lower_mark_eV": null, "upper_mark_eV": -2.2}, "Te 5s": {"electrons_per_atom": 2.0, "centre_eV": -11.81, "lower_mark_eV": -14.0, "upper_mark_eV": -5.8}, "Te 5p": {"electrons_per_atom": 3.5, "centre_eV": null, "lower_mark_eV": null, "upper_mark_eV": -0.9}, "I 5p": {"electrons_per_atom": 5.2, "centre_eV": -2.25, "lower_mark_eV": -4.6, "upper_mark_eV": -1.0}}, "states_at_the_fermi_level_per_eV_per_atom": 0.042, "mean_states_per_eV_per_atom_in_ranges_from_the_fermi_level": {"−1.5 to 0 eV": 0.82, "−0.3 to 0 eV": 0.12, "0 to 0.3 eV": 0.12, "0 to 1.5 eV": 0.27}, "shares_at_the_fermi_level_percent": {"I 5p": 57, "Te 5p": 18, "Sn 5s": 16, "Sn 5p": 4, "Te 5s": 1, "the rest": 5}, "states_at_the_fermi_level_per_eV_per_atom_of_its_element": {"Sn 5s": 0.052, "Sn 5p": 0.012, "Te 5s": 0.003, "Te 5p": 0.06, "I 5p": 0.032}}, "structure": {"cell": {"a": 7.378, "b": 12.506, "c": 7.424, "beta": 110.31}, "sites": [["Sn", "2a", 0, 0, 0], ["Te", "2d", 0, 0.5, 0.5], ["I", "4i", 0.2308, 0, 0.7632], ["I", "8j", 0.2372, 0.3282, 0.7458]], "relaxed_in": "r²SCAN+rVV10", "starting_structure": "a calculated one from the Alexandria database"}, "ground_state": {"method": "r²SCAN+rVV10", "program": "our DFT code", "energy_above_hull_meV_per_atom": 45, "magnetic_order": "none"}, "notes_on_the_results": {"notes": ["Part of Sn 5p lies far down, among the s bands, which pull its lower mark down to −12.7 eV, and can pull its centre too, which comes out at −4.98 eV, so neither is given as a value.", "Part of Te 5p lies far down, among the s bands, which pull its lower mark down to −8.1 eV, and can pull its centre too, which comes out at −4.12 eV, so neither is given as a value.", "Within 1.5 eV of the Fermi level the density of states, per eV and atom and averaged over about 0.1 eV, is highest (1.89) at −1.10 eV. It stays above half of that from −2.78 to −0.93 eV, which reaches beyond those 1.5 eV. Within 1.5 eV of the Fermi level it is lowest (0.028) at +0.05 eV.", "The remaining notes are on the crystal's structure and ground state.", "The ground state's bands, in r²SCAN+rVV10, touch or overlap only slightly, and that functional can close a real gap."]}, "run_times": {"this_property": ["Our DFT code, r²SCAN+rVV10 single point with density of states (8 atoms, 180 k-points, 1,210-point k-mesh for the density of states): 2.5 min on 16 vCPUs (Intel Xeon)."]}}